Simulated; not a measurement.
{"formula": "KTlCaCl4", "space_group": "I4mm", "property": "spin–orbit splittings at the band edges", "method": {"name": "r²SCAN with spin–orbit coupling", "program": "dft", "known_error": "In our tests on 11 semiconductors with no atom heavier than tellurium, r²SCAN's split-off energies were typically 5% under the measured ones (in Carrier and Wei, arXiv:cond-mat/0403409), while its gaps are usually too narrow, and its spin splittings have had only one test against measurement (Sakano et al., arXiv:1205.3005)."}, "notes": ["The bands, and so the gap, were made self-consistent with spin–orbit coupling, with no atom moved.", "Coordinates of k are in the reciprocal axes of the conventional cell.", "The remaining notes are on the crystal's structure and ground state.", "Without spin–orbit coupling, the gap in r²SCAN+rVV10 of a halide of Tl or Pb is typically about 10% too narrow.", "With spin–orbit coupling a gap in r²SCAN+rVV10 is usually too narrow, so it needn't be nearer the real one than the gap without."], "structure": {"cell": {"a": 5.257, "c": 15.785}, "sites": [["K", "2a", 0, 0, 0], ["Tl", "2a", 0, 0, 0.2817], ["Ca", "2a", 0, 0, 0.6392], ["Cl", "2a", 0, 0, 0.4664], ["Cl", "2a", 0, 0, 0.8084], ["Cl", "4b", 0, 0.5, 0.1316]], "relaxed_in": "r²SCAN+rVV10", "starting_structure": "a calculated one from the Alexandria database"}, "values": {"r²SCAN_gap_without_the_coupling_eV": 4.84, "r²SCAN_gap_with_the_coupling_eV": 4.41, "valence_top_at": "near k = (0.44, 0, 1)", "conduction_bottom_at": "near k = (0.47, 0, 0.08)", "valence_spin_splitting_meV": 22, "conduction_spin_splitting_meV": 59, "conduction_spin_splitting_coefficient_α_eV_Å": 0.37}, "ground_state": {"method": "r²SCAN+rVV10", "program": "dft", "energy_above_hull_meV_per_atom": 65, "magnetic_order": "none"}, "notes_on_the_results": {"notes": ["Without the coupling, the conduction edge at the zone-boundary point k = (0.5, 0, 0.5) has three levels within 1.34 eV. With it, the second pair of levels there lies 1.21 eV higher than the first, and the third 1.88 eV higher. The closest fit to one threefold level has a split-off energy of 1.14 eV. That doesn't count as a value, since levels so far apart may be unrelated, and fit by chance.", "Without the coupling, the valence edge isn't a threefold level that lies clear of the other bands, so it gets no split-off energy.", "Spins at the valence edge: the band's two branches lie 22 meV apart. The edge is a valley away from the k-points at which time reversal makes them meet, so it has no linear coefficient. Of such points the band comes nearest to the edge at the zone-boundary point k = (0.5, 0, 0.5), 27 meV lower, near which its branches part by 2αk, with α of 0.10 eV Å along [2 0 3], 0.08 along [0 1 0], and next to nothing at right angles to both.", "Spins at the conduction edge: the band's two branches lie 59 meV apart. The edge lies 0.169 Å⁻¹ from the zone-boundary point k = (0.5, 0, 0.5), where time reversal makes them meet, and 20 meV lower than the band there. Near that point they part by 2αk, with a linear coefficient α of 0.37 eV Å roughly along [3 0 1], 0.08 along [0 1 0], and next to nothing at right angles to both. The edge's offset is partly in a direction with less splitting, and parts the levels only as 0.098 Å⁻¹ would at the largest α. The spins keep mostly to one axis, along [0 1 0]. Their component along it makes up 95% of their squared length, with each direction of k weighted by its splitting squared. The points that are equivalent to it, or nearly, have other axes, and over them all the share is 48%. Rashba's pattern makes up 32% of the spins' squared length, with the same weights."]}, "run_times": {"this_property": ["r²SCAN single point, 2 runs (7 atoms): 6 s (36 k-points) and 12 s (200 k-points) on 4 vCPUs (Intel Xeon).", "r²SCAN single point with band energies, 3 runs (7 atoms, 36 k-points): from 16 s (bands at 28 k-points) to 22 s (bands at 49 k-points) on 4 vCPUs (Intel Xeon), summing to 55 s.", "r²SCAN+SOC single point with band energies (7 atoms, 36 k-points, with a search for the band edges over many further k-points): 31 s on 16 vCPUs (Intel Xeon).", "Together these used 13 vCPU-minutes."]}}